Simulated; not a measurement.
{"step": "BH* → B* + H*", "covered_by": "F*, 16 in the cell, or 14.6 a nm²", "face": "Ir(211)", "about": "Part of a network of reactions for the thermal atomic layer deposition of Ir on itself. The slab was cut from the crystal at rev-vdW-DF2's lattice (a = 3.859 Å), and is 8.5 Å thick, with its lowest 50% of atoms held. It has (111) terraces three atoms wide, between (100) steps. In rev-vdW-DF2's tests of this slab with Cl, CO and an adatom, a finer k-mesh than the energies' moved an energy of adsorption by up to 0.008 eV (0.4%), a wider cell (where the site was the same) by 0.009 eV (0.5%), and more held layers by 0.02 eV (1.2%), where the percentages are of those energies' mean size.", "method": "Plane-wave PAW DFT in our DFT code. rev-vdW-DF2 made the structures and vibrations, from starts that learned potentials proposed, and r²SCAN+rVV10, optB88-vdW and RPBE are single points on those structures. optB88-vdW is close kin to rev-vdW-DF2, so their agreement shows little. RPBE has no dispersion, so it binds large fragments too weakly, to the slab and to each other. A star marks what is adsorbed. Energies are electronic, with no zero-point energy unless they say so. PET-MAD ran with D3 dispersion. The slab is Ir72, with its lowest 36 atoms held, in a cell of 1.09 nm² by 25 Å, with a dipole correction. Its k-mesh is 2×2 shifted for structures and 3×3 shifted for energies, which are extrapolated from a Gaussian smearing of 0.2 eV. Each energy had a search for lower electronic states. rev-vdW-DF2's also tested for a magnet, and the other methods have spin only where it found one. In a bond or a structure the slab's atoms are marked (s) and the layer's (l), and z is from the slab's highest atom under the layer alone. Atoms count as bonded within 1.22 times the sum of their covalent radii plus 0.1 Å, and hollows of different stacking aren't told apart. Wavenumbers are with the slab held still, so by the reduced mass the stretch of a bond to one of its atoms is too low, by up to about half where that atom is much the lighter. The layer is held still too, so the stretch of a heavy atom's bond to one of its light atoms can be several times too low. The layer's copies are spectators, and whatever the equation names is added to them. Every structure has that same count, which stay whole on the slab but are arranged anew, and its energy is taken against the layer alone, as its own search arranged it, which needn't be the lowest way. What is added can squeeze the spectators into the rest of a small cell, which can cost more than on a wide face at this coverage. Only a metal atom that is added, bare or in a complex, may bond to spectators, and not if one of its ligands is their like. Any other bond to one counts as another species, and so as another step. Whether such a layer would form, or last at a process's temperature, isn't tested here. Each reactant and product is at its lowest found, in a cell of its own with the whole layer.", "the_layer_alone_in_rev-vdW-DF2": {"copies_by_their_bonds": {"F to 2 Ir": 10, "F to 1 Ir": 6}}, "search": "The learned potential PET-MAD began 18 scans and 40 guesses with the bonds half made, tried tops in 80 further arrangements of the spectators, and refined the lowest. DFT tried 3 of its lowest paths, and a lower one may exist. Moves between sites, of the spectators too, are taken to be faster than the step.", "known_errors": ["Against 15 barriers of small molecules on Ru, Rh, Ir and NiAl, derived from measurements (three are those of functionals that match molecular beams, one of them RPBE), the mean absolute error was 0.41 eV (46% of the mean size) in rev-vdW-DF2, 0.50 (55%) in r²SCAN+rVV10, 0.35 (39%) in optB88-vdW and 0.16 (18%) in RPBE. On average rev-vdW-DF2 put the 7 from the gas 0.56 eV (77%) too low, the 5 splittings on the surface 0.29 eV (31%) too low and the 3 recombinations 0.28 eV (22%) too high. In rev-vdW-DF2, 29 differences between them of over 0.2 eV (0.87 on average) were 58% off, and 86% had the right sign. So rev-vdW-DF2 missed our pass mark (0.2 eV and 25%, with differences under 50% off and 85% right in sign). RPBE met it. Trends between faces are barely tested. No measured case had a halogen, a precursor or a large ligand, or was on Mo or a silicide.", "That check is of clean faces. Among spectators only two values were checked, water's binding among O on Ru and CO's barrier to burning among O on Rh (with 0.44 of a layer, against the measured 0.5), and the mean absolute error was 0.18 eV (20% of the mean size) in rev-vdW-DF2, 0.33 (37%) in r²SCAN+rVV10, 0.18 (21%) in optB88-vdW and 0.27 (30%) in RPBE. These are too few for a pass.", "A lower arrangement may exist. A fragment that is no step's reactant has seldom had such a start.", "Of 161 random states and tops on covered faces, a search twice as long from another seed found one lower by over 0.1 eV for 29 (18%), by 1.12 eV at most, and only a higher one for 25. It found one for 1 of the 2 that had none.", "In 14 random cases with no spin in the narrower cells, VASP's r²SCAN+rVV10 gave the saddles' heights over their two ends within 0.008 eV of this program's on average (1.0% of their mean size), and 0.04 eV at worst."], "outcome": "The top is a saddle that was converged on DFT's forces, with a negative curvature along its mode. DFT relaxations from its two sides gave the structures before and after it. Those could stop at 0.05 eV/Å, so either may be a shelf and no true minimum.", "top_above_the_reactants_eV": {"covered": {"rev-vdW-DF2": 0.61, "r²SCAN+rVV10": 1.34, "optB88-vdW": 0.75, "RPBE": 0.07, "range": "1.27 eV, 183% of their mean size (0.73 eV without RPBE)"}, "clean": {"rev-vdW-DF2": 0.24, "r²SCAN+rVV10": 0.23, "optB88-vdW": 0.28, "RPBE": 0.27}}, "top_above_the_products_eV": {"covered": {"rev-vdW-DF2": -0.03, "r²SCAN+rVV10": 0.48, "optB88-vdW": 0.0, "RPBE": -0.39, "range": "0.87 eV, 387% of their mean size (0.51 eV without RPBE)"}, "clean": {"rev-vdW-DF2": 0.69, "r²SCAN+rVV10": 0.85, "optB88-vdW": 0.64, "RPBE": 0.67}}, "reaction_energy_eV": {"covered": {"rev-vdW-DF2": 0.64, "r²SCAN+rVV10": 0.86, "optB88-vdW": 0.75, "RPBE": 0.46, "range": "0.40 eV, 59% of their mean size (0.22 eV without RPBE)", "signs": "agree"}, "clean": {"rev-vdW-DF2": -0.45, "r²SCAN+rVV10": -0.62, "optB88-vdW": -0.36, "RPBE": -0.4}}, "rise_of_the_top_from_the_clean_face_eV": {"rev-vdW-DF2": 1.52, "r²SCAN+rVV10": 2.1, "optB88-vdW": 1.56, "RPBE": 1.38, "range": "0.72 eV, 44% of their mean size (0.58 eV without RPBE)", "signs": "agree"}, "rates": {"about": "By transition-state theory, at kT/h over the highest in free energy of the top and the two sides, with no tunnelling, diffusion or count of equivalent paths. Where two fragments meet, a constant is per site, and is to be multiplied by both coverages. The adsorbate's atoms vibrate harmonically on a rigid slab, with imaginary modes and those under 50 cm⁻¹ raised to that, which understates the entropy of what is loosely bound. They leave out the layer's own vibrations and the entropy of its arrangements.", "°C": [200, 300, 400], "forward": {"rev-vdW-DF2_zero_point_change_to_the_top_eV": -0.08, "rev-vdW-DF2_prefactor_over_the_top_at_300_°C_per_s": "8.8e+12", "log10_rate_constant_per_s": {"rev-vdW-DF2": [6.4, 7.6, 8.5], "r²SCAN+rVV10": [-0.5, 1.9, 3.6], "optB88-vdW": [5.2, 6.6, 7.6], "RPBE": [8.2, 9.1, 9.7], "range": [8.7, 7.2, 6.1], "range_without_RPBE": [6.9, 5.7, 4.9]}}, "backward": {"rev-vdW-DF2_zero_point_change_to_the_top_eV": -0.06, "rev-vdW-DF2_prefactor_over_the_top_at_300_°C_per_s": "1.1e+13", "log10_rate_constant_per_s": {"rev-vdW-DF2": [13.0, 13.1, 13.1], "r²SCAN+rVV10": [8.5, 9.4, 10.0], "optB88-vdW": [13.0, 13.1, 13.1], "RPBE": [13.0, 13.1, 13.1], "range": [4.5, 3.7, 3.1], "range_without_RPBE": [4.5, 3.7, 3.1]}}}, "in_rev-vdW-DF2": {"apart": {"BH*": "B to 3 Ir", "B*": "B to 4 Ir", "H*": "H to 1 Ir"}, "along_the_path": {"before": {"eV_against_the_top_on_the_structures_mesh": -0.38, "parting_B1–H2_Å": 1.21, "bonded": "B to 4 Ir"}, "top": {"eV_against_the_top_on_the_structures_mesh": 0.0, "parting_B1–H2_Å": 1.98, "bonded": "B to 5 Ir; H to 1 Ir"}, "after": {"eV_against_the_top_on_the_structures_mesh": -0.05, "parting_B1–H2_Å": 2.6, "bonded": "B to 4 Ir; H to 1 Ir"}}, "at_the_top": {"bonds_to_the_slab_Å": {"B1–Ir(s)": [2.06, 2.08, 2.19, 2.27, 2.48], "H2–Ir(s)": [1.64]}, "bader_charge_e": 0.39, "bader_charges_e": {"B1": 0.39, "H2": -0.0}, "work_function_eV": {"the_layer_alone": 8.42, "with_it": 8.45}, "wavenumbers_cm-1": "371i 304 489 495 573 1920", "to_the_nearest_spectators_Å": ["H2–F(l) 2.69", "H2–F(l) 2.73", "B1–F(l) 2.96"], "structure_Å": "B1 0.00 0.00 -0.12; H2 1.16 1.33 0.78; Ir(s) -0.90 1.10 -1.61; Ir(s) 1.27 -0.69 -1.62; Ir(s) 1.56 1.83 -0.73; Ir(s) -2.20 -0.53 -0.05; Ir(s) -0.18 -2.18 0.04; F(l) -0.85 3.10 1.00; F(l) 3.31 -0.34 1.00; F(l) 1.56 -2.24 1.04"}}, "notes": ["On the clean face, the saddle's mode hardly changes the reacting B–H distance, so it's mainly another motion, such as a turn, a slide or an approach to the slab.", "Where a top lies below the reactants or the products, the barrier is only the rise to the higher of those."], "doubts": ["Some of these results are doubtful; see the notes after them."], "notes_on_the_results": {"doubts": ["In rev-vdW-DF2 1 of 3 starts of B* didn't stay as they were. The lowest of those bonded to a spectator, or changed or pushed off one, 2.62 eV below the given state, which may be short-lived."]}, "run_times": ["a search for a fragment's layers with the learned potential PET-MAD (98 atoms): 3,313 s on 16 vCPUs (AMD EPYC).", "anneals by molecular dynamics, and relaxations with a learned potential, and not DFT (88 atoms): 56 s on one shared H100.", "relaxations with a learned potential, and not DFT (88 atoms): 1 s on one shared H100.", "rev-vdW-DF2 relaxation of a slab in our DFT code, 5 runs (88 atoms): 73 to 213 s each on 16 vCPUs (AMD EPYC, Intel Xeon).", "rev-vdW-DF2 single point on a slab in our DFT code, with a search for lower electronic states, 5 runs (88 to 90 atoms): 41 to 1,081 s each on 16 vCPUs (AMD EPYC, Intel Xeon).", "a search for a fragment's poses with the learned potential PET-MAD (74 atoms): 91 s on 16 vCPUs (AMD EPYC).", "a search for a step's saddles with the learned potential PET-MAD, 2 runs (74 to 90 atoms): 786 to 1,949 s each on 16 vCPUs (AMD EPYC).", "a search for a fragment's poses among spectators with the learned potential PET-MAD (90 atoms): 784 s on 16 vCPUs (AMD EPYC).", "rev-vdW-DF2 search for a saddle and its ends in our DFT code, with the learned potential PET-MAD choosing the steps (90 atoms): 3,179 s on 16 vCPUs (Intel Xeon).", "r²SCAN+rVV10 single point on a slab in our DFT code, with a search for lower electronic states, 3 runs (88 to 90 atoms): 198 to 515 s each on 16 vCPUs (AMD EPYC, Intel Xeon).", "optB88-vdW single point on a slab in our DFT code, with a search for lower electronic states, 3 runs (88 to 90 atoms): 76 to 119 s each on 16 vCPUs (AMD EPYC, Intel Xeon).", "RPBE single point on a slab in our DFT code, with a search for lower electronic states, 3 runs (88 to 90 atoms): 63 to 160 s each on 16 vCPUs (AMD EPYC, Intel Xeon).", "rev-vdW-DF2 force constants of an adsorbate by finite differences in our DFT code (90 atoms): 237 s on 16 vCPUs (AMD EPYC)."]}